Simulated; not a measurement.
{"formula": "U2AmO6", "space_group": "P2", "property": "relaxed structure and formation energy", "method": {"name": "r²SCAN+U (U = 1 eV on uranium)", "program": "dft", "known_error": "On oxides and halides of Ce and uranium in our tests, it missed measured formation enthalpies by 0.04 eV per atom on average."}, "notes": ["DFT took every step of the relaxation. No distortion of lower symmetry was looked for, except any that an order of spins or orbitals brings, so the crystal may be unstable against one.", "The values with spin–orbit coupling rest on a further run, with no atom moved and the spins started along c. All the others leave it out.", "The hull is built from a list of measured and predicted phases of these elements, in the same method. Most of those were relaxed by a learned potential and then loosely by DFT, which in a few left the potential's cell as it was.", "The energies of the metals with a U, and of O₂, F₂ and Cl₂, each have a shift that is fitted to measured formation enthalpies.", "The density takes Am's mass number as 243.", "A label such as U1 counts that element's sites, in the structure's order.", "Nearly all the compounds of Am from which the hull is built are copies of like elements' compounds, so a missing competing phase is likelier than usual.", "A partly filled 5f shell has several states in r²SCAN, and a calculation can end in one that is up to 0.1 eV per atom above the lowest, with another gap and another ranking of the magnetic orders. An order of the 5f electrons can distort a crystal far more here than it really does: in our tests it strained a cubic one by 3.5%. In our tests against measurement, r²SCAN bound trivalent americium too weakly, by about 0.8 eV for each Am atom, and tetravalent by 0.4. So it can make americium divalent where it really isn't.", "The formation energy isn't corrected for spin–orbit coupling.", "With spin–orbit coupling a gap in r²SCAN+U is usually too narrow, so it needn't be nearer the real one than the gap without.", "r²SCAN+U can choose the wrong magnetic order, or give one to a crystal that really has none."], "caution": "Some of these results are doubtful; see the notes after them.", "values": {"formation_energy_eV_per_atom": -3.589, "energy_above_hull_meV_per_atom": 21, "band_gap_eV": 0.22, "gap_is_direct": false, "least_direct_gap_eV": 0.32, "density_g_per_cm3": 11.13, "volume_Å3_per_atom": 13.51, "magnetic_order": "ferromagnetic", "kind_of_order_is_decided_in_this_method": true, "net_moment_μB_per_formula_unit": 9.0, "band_gap_with_spin_orbit_eV": 0.0, "dimensions_of_bonding": 3, "is_polar": false, "nearest_neighbours_Å": {"U–O": 2.13, "Am–O": 2.38}, "neighbours": {"U1": "8 O at 2.19 to 2.44 Å [UO₈ cube]", "U2": "8 O at 2.13 to 2.41 Å [UO₈ cube]", "Am1 and Am2": "8 O at 2.38 to 2.45 Å [AmO₈ cube]", "O1 and O6": "3 U at 2.22 to 2.42 Å and 1 Am at 2.44 Å", "O2 and O4": "1 U at 2.13 to 2.19 Å and 3 Am at 2.38 to 2.45 Å", "O3 and O5": "4 U at 2.26 to 2.44 Å"}, "shortest_distances_of_other_pairs_Å": {"U–Am": 3.75, "U–U": 3.77, "Am–Am": 3.88}, "lowest_mixture_of_other_formulas": [{"formula": "UAmO4", "space_group": "R-3m", "share_of_atoms": 0.667, "formation_energy_eV_per_atom": -3.568, "structure_is_by_analogy": true}, {"formula": "UO2", "space_group": "Cmce", "share_of_atoms": 0.333, "formation_energy_eV_per_atom": -3.696, "structure_is_from": "our own calculations"}], "energy_above_that_mixture_meV_per_atom": 21}, "structure": {"cell": {"a": 6.67, "b": 3.971, "c": 9.184, "beta": 90.81}, "sites": [["U", "2e", 0.167, 0, 0.6674], ["U", "2e", 0.333, 0.5015, 0.332], ["Am", "1a", 0, 0.5042, 0], ["Am", "1c", 0.5, 0.0013, 0], ["O", "2e", 0.0113, 0.507, 0.266], ["O", "2e", 0.166, 0.004, 0.9061], ["O", "2e", 0.1725, 0.0055, 0.4189], ["O", "2e", 0.3385, 0.5012, 0.1003], ["O", "2e", 0.3383, 0.5006, 0.5784], ["O", "2e", 0.4957, 0.9993, 0.2661]], "relaxed_in": "r²SCAN+U (U = 1 eV on uranium)", "before_relaxation": {"source": "a guess, made by putting other elements into another crystal's structure, with its cell estimated from like compounds, by learned potentials and a fit to DFT's volumes", "space_group": "P-3m1", "cell": {"a": 3.878, "c": 9.31}, "sites": [["U", "2d", "1/3", "2/3", 0.3344], ["Am", "1a", 0, 0, 0], ["O", "2c", 0, 0, 0.2697], ["O", "2d", "1/3", "2/3", 0.1027], ["O", "2d", "1/3", "2/3", 0.5781]]}}, "notes_on_the_results": {"notes": ["Two compounds that might be among its lowest competing phases, U₅Am₅O₁₉ (structure by analogy, space group P1, with 29 atoms in its primitive cell) and U₉AmO₂₀ (structure by analogy, space group P-1, with 30 atoms in its primitive cell), went uncalculated, so the energy above the hull may be too low.", "The crystal's structure is within 0.1 Å of space group P2/m.", "The crystal's relaxation began in space group P-3m1 with 9 atoms in the primitive cell, and didn't keep that symmetry.", "Through its 8 O, each U shares edges with 9 U and 3 Am. Through its 8 O, each Am shares edges with 6 U and 6 Am.", "The formation energy is relative to uranium's fitted energy, distorted double hcp Am (antiferromagnetic in r²SCAN, unlike the real metal) and O₂'s fitted energy.", "Another structure of this formula, one built by analogy with a form of NdU₂O₆, in space group C2/m, lies 1 meV per atom above the crystal, which counts as a tie, and has nearly the same volume.", "The moments on uranium and americium are the spins alone, without the orbital moment, which opposes the spin and is usually as large or larger. The real moments on uranium and americium, and their order, may be quite different, or they may vanish.", "Uranium and americium have no stable isotopes, so this crystal is radioactive.", "Occupations of the f shells' natural orbitals, out of 1 for each spin, with U = 1 eV on uranium: U2, majority 0.99, 0.27, 0.24, 0.17, 0.11, 0.09, 0.08 and minority 0.19, 0.11, 0.09, 0.08, 0.07, 0.06, 0.04; U1, majority 0.97, 0.92, 0.18, 0.10, 0.07, 0.06, 0.04 and minority 0.13, 0.07, 0.06 × 2, 0.04, 0.03 × 2. These 5f orbitals are found without spin–orbit coupling, which would mix them, so the real states are combinations of them.", "The electrons with a U may settle in several states, and this is the lowest that a search found in this cell. The orbitals with a U have less symmetry than the starting structure, and the atoms were free to follow.", "The band gap is indirect, from the zone-boundary point k = (0, 0, 0.5) to the zone-boundary point k = (0.5, 0.5, −0.5). Both edges of the gap belong to the majority spin. The least direct gap within one spin lies at the zone-boundary point k = (0.5, 0, 0). r²SCAN puts the filled 5f levels of americium too high and the empty ones too low, so the real gap may be much wider than r²SCAN's, as it was by 1.5 to 2 eV in our tests of three dioxides. Here k is in the reciprocal axes of the conventional cell.", "With spin–orbit coupling it has no gap, as the valence and conduction bands, of both spins together, touch."]}, "run_times": {"relaxation_and_ground_state": ["r²SCAN+U single point, 13 runs (spin-polarised): from 13 s (9 atoms, 72 k-points) to 11 min (36 atoms, 12 k-points, light settings) on 4 vCPUs, summing to 42 min.", "r²SCAN+U single point, 19 runs (spin-polarised): from 41 s to 14 min (both of those: 18 atoms, 120 k-points, light settings) on 16 vCPUs, summing to 90 min.", "r²SCAN+U search for the lowest filling of the orbitals, 3 runs (spin-polarised, light settings): from 88 s (9 atoms, 30 k-points) to 5.4 min (36 atoms, 8 k-points) on 4 vCPUs, summing to 9.4 min.", "r²SCAN+U single point, with its SCF unconverged (9 atoms, 72 k-points, spin-polarised): 75 s on 4 vCPUs (AMD EPYC).", "r²SCAN+U relaxation, 8 runs (spin-polarised): from 7.2 min (18 atoms, 392 k-points, 5 steps) to 1.7 h (36 atoms, 54 k-points, 17 steps) on 16 vCPUs, summing to 3.0 h.", "r²SCAN+U relaxation, 5 runs (spin-polarised): from 16 min (36 atoms, 80 k-points, 2 steps) to 53 min (36 atoms, 80 k-points, 17 steps) on 32 vCPUs, summing to 2.3 h.", "r²SCAN+U relaxation, with its SCF unconverged, 5 runs (spin-polarised): from 3.9 min (18 atoms, 192 k-points) to 23 min (18 atoms, 360 k-points) on 16 vCPUs, summing to 54 min.", "r²SCAN+U single point with band energies, 4 runs (18 atoms, spin-polarised): from 42 s (48 k-points, bands at 18 k-points) to 4.8 min (160 k-points, bands at 41 k-points) on 16 vCPUs, summing to 11 min.", "r²SCAN+U+SOC single point with band energies (18 atoms, 48 k-points, bands at 18 k-points): 12 min on 16 vCPUs (Intel Xeon).", "Together these used 171 vCPU-hours."]}}